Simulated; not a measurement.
{"formula": "CeCrS3", "space_group": "Pnma", "property": "Bader charges", "method": {"name": "r²SCAN, with Bader's analysis of the density", "program": "our DFT code", "known_error": "In our tests on over 100 crystals, our DFT code's and VASP's mean charges of an element differed by 0.01 e in the median, and by about 0.3 e at most, in perchlorates, where our DFT code's match a calculation with all the electrons."}, "notes": ["Sites are numbered by element in the order of the structure's list, and are given only where an element's atoms differ by 0.05 e or more.", "A Bader charge is not an oxidation state: in a salt it's usually smaller, and in an alloy it also counts how the atoms share the space.", "Our own script averages the atoms' charges, and gives any maximum of the density on a bond between two like atoms of a non-metal or metalloid to those atoms.", "The remaining notes are on the crystal's structure and ground state.", "The measured crystal that matches it was made under high pressure, and may be only metastable at normal pressure.", "r²SCAN leaves the 4f electron of trivalent Ce at the Fermi level, which can make an insulator a metal. A partly filled 4f shell has several states in r²SCAN, and a calculation can end in one that is up to 0.1 eV per atom above the lowest.", "Beside the open 4f shell of trivalent Ce, Eu or Yb, the gap in r²SCAN usually opens at the 4f levels, and was 4 to 8 times too narrow in our tests on five oxides.", "r²SCAN can choose the wrong magnetic order, or give one to a crystal that really has none."], "caution": "The crystal's structure or ground state is in some doubt; see the notes after the results.", "structure": {"cell": {"a": 7.835, "b": 3.785, "c": 13.116}, "sites": [["Ce", "4c", 0.0868, 0.25, 0.1716], ["Cr", "4c", 0.3417, 0.25, 0.9475], ["S", "4c", 0.1963, 0.25, 0.7881], ["S", "4c", 0.3367, 0.25, 0.506], ["S", "4c", 0.4852, 0.25, 0.1073]], "relaxed_in": "r²SCAN", "starting_structure": "a measured one from the Crystallography Open Database"}, "values": {"mean_charges_e": {"Ce": 1.88, "Cr": 1.4, "S": -1.09}, "charges_of_unlike_sites_e": {"S1": -1.16, "S2": -1.09, "S3": -1.03}, "mean_basin_volumes_Å3": {"Ce": 19.0, "Cr": 9.8, "S": 22.8}}, "ground_state": {"method": "r²SCAN", "program": "our DFT code", "energy_above_hull_meV_per_atom": 0, "magnetic_order": "ferrimagnetic", "kind_of_order_is_decided_in_this_method": false}, "notes_on_the_results": {"notes": ["The remaining notes are on the crystal's structure and ground state.", "The magnetic order is undecided, since the lowest states are too close to rank with confidence.", "Relaxing the crystal in its magnetic order failed or led to another order, so its structure is not its own minimum.", "A distortion to a lower symmetry shifts atoms by up to 0.02 Å, which is averaged out in the structure that is given."]}, "run_times": {"this_property": ["Our DFT code, r²SCAN single point with Bader charges, with its SCF unconverged (40 atoms, 60 k-points, spin-polarised): 21 min on 16 vCPUs (AMD EPYC).", "Our DFT code, r²SCAN single point with Bader charges (40 atoms, 60 k-points, spin-polarised): 35 min on 32 vCPUs (AMD EPYC).", "Together these used 24 vCPU-hours."]}}